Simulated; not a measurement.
{"formula": "CeAu3Al7", "space_group": "R-3c", "property": "Mössbauer parameters", "of": {"nucleus": "197Au"}, "method": {"name": "r²SCAN", "program": "dft", "known_error": "Those of linear gold(I) were 11 to 38% too small, and those of square-planar gold(III) up to 1.9 mm/s off, most of all where the measured one is near zero. These runs use the DFT code's usual PAW data, as the ground state did."}, "notes": ["The hyperfine field rests on the calculated magnetic order, leaves out its orbital and dipolar parts, which can be as large, and isn't given as a value. It has hardly been tested at this nucleus, and may be several times off.", "Spin–orbit coupling is left out, which can move the gradients at and beside Ce and Au. In our tests it moved some heavy elements' by next to nothing, and Bi's in Bi₂Se₃ by over half.", "The gradients are those of the magnetic state, whose order, uneven filling of the orbitals or slight distortion can give a site a gradient or an asymmetry that the structure's symmetry forbids.", "A range runs over a site's atoms, which the magnetic state makes differ.", "The line was fitted to shifts from −1.47 to +2.45 mm/s, so one outside that range may be further off.", "The remaining notes are on the crystal's structure and ground state.", "r²SCAN leaves the 4f electron of trivalent Ce at the Fermi level, which can make an insulator a metal. A partly filled 4f shell has several states in r²SCAN, and a calculation can end in one that is up to 0.1 eV per atom above the lowest.", "r²SCAN can give a metal moments that are too large, or that the real one lacks, and can choose the wrong order."], "caution": "The crystal's structure or ground state is in some doubt; see the notes after the results.", "structure": {"cell": {"a": 8.12, "c": 21.135}, "sites": [["Ce", "6b", 0, 0, 0], ["Au", "18e", 0.3215, 0, 0.25], ["Al", "6a", 0, 0, 0.25], ["Al", "36f", 0.0102, 0.2042, 0.1371]], "relaxed_in": "r²SCAN", "starting_structure": "a measured one from the Crystallography Open Database"}, "values": {"sites": {"Au": {"isomer_shift_mm_per_s": null, "quadrupole_splitting_mm_per_s": -0.81, "Vzz_1e21_V_per_m2": -7.1, "asymmetry": {"from": 0.68, "to": 0.71}, "Vzz_axis": "at 24° to its shortest bond (to Al)", "contact_hyperfine_field_T": null}}}, "ground_state": {"method": "r²SCAN", "program": "dft", "energy_above_hull_meV_per_atom": 20, "magnetic_order": "antiferromagnetic", "kind_of_order_is_decided_in_this_method": false}, "notes_on_the_results": {"notes": ["The parameters are for atoms at rest. Velocities are for the γ ray of 77.3 keV. The splitting has the sign of eQVzz, for the ground level's tabulated quadrupole moment Q of +547 mb (Stone, IAEA, INDC(NDS)-0833, 2021).", "At Au the isomer shift comes out as +4.62 mm/s.", "At Au, a coarser mesh of k-points changes the quadrupole splitting by 0.05 mm/s.", "At Au the calculation gives a contact hyperfine field of size 0.0 to 2.0 T.", "By Löwdin's projections in the DFT code, Au's d orbitals hold 9.48 electrons, and dxy + dx²−y² − (dxz + dyz)/2 − dz² is −0.01, with z along the axis of Vzz. These counts move charge from anions to cations, so they compare only between sites with like neighbours, and to about 0.03 electron. A positive imbalance makes Vzz more positive, but uneven p orbitals, which aren't counted, often outweigh it.", "The isomer shift is against a source in Pt, from the density at the nucleus by a straight line that is fitted to the measured shifts of 12 sites. It misses those by nearly a fifth of their range, so the shift isn't given as a value.", "The remaining notes are on the crystal's structure and ground state.", "The magnetic order is undecided, since the states that were compared may fill their orbitals differently."]}, "run_times": {"this_property": ["r²SCAN single point with electric field gradients (44 atoms, 140 k-points, spin-polarised): 6.7 min on 16 vCPUs (Intel Xeon).", "r²SCAN single point with electric field gradients on a coarser k-mesh as a check, 3 runs (44 atoms, 72 k-points, spin-polarised): 2.5 to 4.8 min each on 16 vCPUs (Intel Xeon), summing to 11 min.", "r²SCAN search for the lowest filling of the orbitals with electric field gradients on a coarser k-mesh as a check (44 atoms, 72 k-points, spin-polarised): 3.6 min on 16 vCPUs (Intel Xeon).", "r²SCAN single point (44 atoms, 108 k-points, spin-polarised): 6.9 min on 16 vCPUs (AMD EPYC).", "Together these used 7.5 vCPU-hours."]}}